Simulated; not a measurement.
{"formula": "Sr3Zn8", "space_group": "Immm", "property": "relaxed structure and formation energy", "method": {"name": "r²SCAN", "program": "dft", "known_error": "On alloys and other crystals with few anions or none in our tests, it missed measured formation enthalpies by 0.05 eV per atom and volumes by 1.5% on average. Its competing phases and elements may have used any of our builds. Put on one zero, their energies agreed within 0.13 meV per atom in nine of ten, but about one magnetic run in fifty ended in another state."}, "notes": ["A learned potential took the relaxation's first steps, and DFT finished it. No distortion of lower symmetry was looked for, except any that an order of spins or orbitals brings, so the crystal may be unstable against one.", "The hull is built from a list of measured and predicted phases of these elements, in the same method. Most of those were relaxed by a learned potential and then loosely by DFT, which in a few left the potential's cell as it was.", "The states at the Fermi level are averaged over about 0.1 eV.", "A label such as Sr1 counts that element's sites, in the structure's order.", "The formation energy is relative to fcc Sr (ferromagnetic in r²SCAN, unlike the real metal; the moments lower that metal by about 8 meV per Sr atom) and hcp Zn.", "Our list of phases has no other structure of this formula, so none was compared."], "values": {"formation_energy_eV_per_atom": -0.244, "energy_above_hull_meV_per_atom": 6, "cohesive_energy_eV_per_atom": 1.8, "band_gap_eV": 0.0, "states_at_fermi_level_per_eV_per_atom": 0.61, "unenhanced_sommerfeld_coefficient_mJ_per_K2_per_mol_of_atoms": 1.45, "density_g_per_cm3": 5.2, "volume_Å3_per_atom": 22.83, "magnetic_order": "none", "dimensions_of_bonding": 3, "is_polar": false, "nearest_neighbours_Å": {"Zn–Zn": 2.54, "Sr–Zn": 3.35}, "neighbours": {"Sr1": "12 Zn (8 at 3.37 and 4 at 3.41 Å)", "Sr2": "14 Zn at 3.35 to 3.41 Å", "Zn1": "8 Zn (2 at 2.54, 2 at 2.58 and 4 at 3.11 Å) and 4 Sr (2 at 3.39 and 2 at 3.40 Å) [distorted cuboctahedron]", "Zn2": "3 Zn (2 at 2.57 and 1 at 2.62 Å) and 6 Sr (4 at 3.37 and 2 at 3.41 Å)", "Zn3": "3 Zn at 2.57 Å and 6 Sr (4 at 3.37 and 2 at 3.41 Å)", "Zn4": "5 Zn (2 at 2.54, 1 at 2.57 and 2 at 2.58 Å) and 4 Sr at 3.35 Å"}, "lowest_mixture_of_other_formulas": [{"formula": "SrZn2", "space_group": "Imma", "share_of_atoms": 0.636, "formation_energy_eV_per_atom": -0.246, "structure_is_from": "the Materials Project"}, {"formula": "SrZn5", "space_group": "Pnma", "share_of_atoms": 0.364, "formation_energy_eV_per_atom": -0.26, "structure_is_from": "the Materials Project"}], "energy_above_that_mixture_meV_per_atom": 6}, "structure": {"cell": {"a": 4.365, "b": 4.416, "c": 26.056}, "sites": [["Sr", "2a", 0, 0, 0], ["Sr", "4j", 0.5, 0, 0.3493], ["Zn", "4i", 0, 0, 0.2494], ["Zn", "4i", 0, 0, 0.4498], ["Zn", "4j", 0.5, 0, 0.1006], ["Zn", "4j", 0.5, 0, 0.1993]], "relaxed_in": "r²SCAN", "before_relaxation": {"source": "a calculated one from the Alexandria database", "space_group": "Immm", "cell": {"a": 4.243, "b": 4.477, "c": 27.106}, "sites": [["Sr", "2a", 0, 0, 0], ["Sr", "4j", 0.5, 0, 0.3503], ["Zn", "4i", 0, 0, 0.2508], ["Zn", "4i", 0, 0, 0.4504], ["Zn", "4j", 0.5, 0, 0.0986], ["Zn", "4j", 0.5, 0, 0.1956]]}}, "notes_on_the_results": {"notes": ["The relaxed crystal is itself among the listed phases, one from Alexandria.", "No lower state came from starting with parallel spins."]}, "run_times": {"relaxation_and_ground_state": ["The learned potential PET-MAD, first guess at the structure, which DFT may not use (11 atoms): 10 s on 4 vCPUs (AMD EPYC).", "r²SCAN single point, 4 runs (11 atoms): from 13 s (128 k-points, light settings) to 27 s (128 k-points, spin-polarised, light settings) on 4 vCPUs (AMD EPYC), summing to 85 s.", "r²SCAN single point (11 atoms, 400 k-points): 10 s on 16 vCPUs (AMD EPYC).", "r²SCAN relaxation (11 atoms, 144 k-points, 7 steps): 12 s on 16 vCPUs (AMD EPYC).", "r²SCAN single point with band energies (11 atoms, 200 k-points, bands at 171 k-points): 19 s on 16 vCPUs (AMD EPYC).", "Together these used 17 vCPU-minutes."]}}